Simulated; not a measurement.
{"formula": "Ra2MnTaO6", "space_group": "I4/mmm", "property": "magnetic ground state among collinear orders", "method": {"name": "r²SCAN+U (U = 1.7 eV on Mn)", "program": "dft", "known_error": "On oxides and halides with a U in our tests, it told rightly whether a magnet has a net moment or is an antiferromagnet in 158 of 184, missed measured ordered moments by 0.3 μB on average, and gave an order to 10 of 11 that really have none."}, "notes": ["The moments are spins alone, and a site's is that within a sphere whose radius is about 0.4 of its atom's shortest bond.", "A label such as O1 counts that element's sites, in the structure's order.", "The values with spin–orbit coupling rest on a further run, with no atom moved and the spins started along c. All the others leave it out.", "Nearly all the compounds of Ra from which the hull is built are copies of like elements' compounds, so a missing competing phase is likelier than usual.", "In our tests on oxides, the gap in r²SCAN with a U missed measured ones by 0.5 eV on average, and was about as often too wide as too narrow."], "caution": "Some of these results are doubtful; see the notes after them.", "structure": {"cell": {"a": 5.634, "c": 8.916}, "sites": [["Ra", "4d", 0, 0.5, 0.25], ["Mn", "2a", 0, 0, 0], ["Ta", "2b", 0, 0, 0.5], ["O", "4e", 0, 0, 0.2792], ["O", "8h", 0.2456, 0.2456, 0]], "relaxed_in": "r²SCAN+U (U = 1.7 eV on Mn)", "starting_structure": "a guess, made by putting other elements into another crystal's structure, with its cell estimated from like compounds, by learned potentials and a fit to DFT's volumes"}, "values": {"magnetic_order": "antiferromagnetic", "kind_of_order_is_decided_in_this_method": true, "net_moment_μB_per_formula_unit": 0.0, "site_moments_μB": {"Mn": [3.36, -3.36], "O1": [0.04, -0.04]}, "with_spin_orbit": {"sizes_of_spin_moments_μB": {"Mn": 3.35}}, "without_it_on_the_same_k_points": {"sizes_of_spin_moments_μB": {"Mn": 3.36}}, "list_of_orders": [{"order": "the ground state's order (spins opposed in all of the Mn–Mn pairs at 5.63 Å and half at 5.98 Å)", "energy_meV_per_magnetic_atom": -7.4}, {"order": "spins opposed in half of the Mn–Mn pairs at 5.63 Å and half at 5.98 Å", "energy_meV_per_magnetic_atom": -7.0}, {"order": "spins opposed in none of the Mn–Mn pairs at 5.63 Å and all at 5.98 Å", "energy_meV_per_magnetic_atom": -1.7}, {"order": "parallel spins", "energy_meV_per_magnetic_atom": 0}]}, "ground_state": {"method": "r²SCAN+U", "program": "dft", "energy_above_hull_meV_per_atom": 29}, "notes_on_the_results": {"notes": ["By their coarse meshes of k-points, the list's energies can be several meV off.", "Spins are opposed in all of the Mn–Mn pairs at 5.63 Å and in half at 5.98 Å. The spins form alternating (110) layers, 4.0 Å apart.", "This is the lowest state found from four collinear starts. The list's distances and energies, per Mn, are from rougher runs with fewer k-points, on the structure relaxed from parallel spins. With the full k-points, and relaxed only where that promised a gain, this state lies 7.4 meV per Mn below parallel spins. Relaxing this order promised next to no gain, so its structure is the one to which the parallel start relaxed. In rougher runs, whose k-points may differ, another magnetic order lies only 0.4 meV per Mn above the one that is given, and has a gap in r²SCAN+U that is about 0.7 eV wider.", "The electrons with a U may settle in several states, and this is the lowest that a search found in this cell."]}}